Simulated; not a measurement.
{"formula": "Mg(BF4)F", "space_group": "C2/c", "property": "Seebeck coefficient against doping and temperature", "of": {"carriers": "electrons"}, "method": {"name": "Boltzmann equation at a constant relaxation time, on r²SCAN's bands with spin–orbit coupling", "program": "The DFT code and BoltzTraP2 26.3.1", "known_error": "In our only tests with gaps over 1 eV in r²SCAN, on three oxides and TiCoSb, whose gaps reach 2.2 eV, it fell short of all 14 measured coefficients, typically by a third."}, "notes": ["BoltzTraP2 interpolated the bands from 117 k-points that symmetry leaves distinct, and misses further points near the edges by about 1 meV.", "Each mass is that of one parabolic band with as many electrons and the same conductivity or Seebeck coefficient.", "The values without an axis are for grains of all orientations side by side. In so low a symmetry the axes are the conductivity's principal ones, which are found anew at each doping and temperature.", "While one sign of carrier conducts, the coefficient depends on how the relaxation time changes with energy, and not on its length. The second set of values has scattering in proportion to the density of states, which in doped crystals missed measurements by more, nearly always falling short, and sometimes had the wrong sign.", "The highest power factor is sought among the dopings of 10¹⁷ to 10²¹ per cm³ that give the coefficient the carriers' own sign, and leave the Fermi level within 0.5 eV of the gap.", "Doping only moves the Fermi level in the static crystal's bands, which is crude at 10²¹ per cm³. Phonon drag and polarons are left out, and whether the crystal can be so doped or so heated isn't calculated.", "The remaining notes are on the crystal's structure and ground state.", "The gap of a halide in r²SCAN is typically 25 to 35% too narrow, by our tests."], "caution": "Some of these results are doubtful; see the notes after them.", "structure": {"cell": {"a": 7.327, "b": 7.101, "c": 7.19, "beta": 119.55}, "sites": [["Mg", "4a", 0, 0, 0], ["B", "4e", 0, 0.3886, 0.25], ["F", "4e", 0, 0.9233, 0.25], ["F", "8f", -0.0049, 0.2749, 0.0875], ["F", "8f", 0.1786, 0.5019, 0.3365]], "relaxed_in": "r²SCAN", "starting_structure": "a calculated one from the Alexandria database"}, "values": {"net_doping_per_cm3": [1e+18, 1e+19, 1e+20, 1e+21], "seebeck_coefficient_microvolt_per_K": {"300 K": [-430, -238, -82, null], "600 K": [-521, -324, -144, null], "900 K": [-573, -376, -188, null]}, "seebeck_coefficient_with_scattering_by_density_of_states_microvolt_per_K": {"300 K": [-382, -194, -57, null], "600 K": [-474, -279, -108, null], "900 K": [-526, -330, -148, null]}, "seebeck_coefficient_by_axis_microvolt_per_K": {"best conducting": {"300 K": [-430, -238, -83, null], "600 K": [-521, -324, -144, null], "900 K": [-574, -376, -188, null]}, "second": {"300 K": [-430, -237, -82, null], "600 K": [-520, -324, -144, null], "900 K": [-573, -376, -188, null]}, "third": {"300 K": [-430, -238, -83, null], "600 K": [-521, -324, -144, null], "900 K": [-574, -376, -188, null]}}, "conductivity_over_relaxation_time_1e18_per_ohm_m_s": {"300 K": [0.046, 0.45, 4.5, null], "600 K": [0.045, 0.45, 4.4, null], "900 K": [0.044, 0.44, 4.4, null]}, "conductivity_over_relaxation_time_by_axis_1e18_per_ohm_m_s": {"best conducting": {"300 K": [0.047, 0.46, 4.6, null], "600 K": [0.046, 0.46, 4.6, null], "900 K": [0.045, 0.45, 4.5, null]}, "second": {"300 K": [0.046, 0.46, 4.5, null], "600 K": [0.045, 0.45, 4.4, null], "900 K": [0.044, 0.44, 4.4, null]}, "third": {"300 K": [0.044, 0.44, 4.4, null], "600 K": [0.044, 0.44, 4.3, null], "900 K": [0.043, 0.43, 4.3, null]}}, "fermi_level_above_the_conduction_band_bottom_eV": {"300 K": [-0.06, 0.0, 0.12, null], "600 K": [-0.18, -0.06, 0.1, null], "900 K": [-0.32, -0.14, 0.08, null]}, "conductivity_mass_in_electron_masses": {"300 K": [0.62, 0.62, 0.63, null], "600 K": [0.63, 0.63, 0.63, null], "900 K": [0.64, 0.64, 0.64, null]}, "seebeck_mass_in_electron_masses": {"300 K": [0.61, 0.61, 0.62, null], "600 K": [0.62, 0.62, 0.62, null], "900 K": [0.62, 0.62, 0.62, null]}, "highest_power_factor_over_relaxation_time_1e10_W_per_m_K2_s": {"300 K": 3.3, "600 K": 9.3, "900 K": 17}, "doping_at_that_power_factor_per_cm3": {"300 K": 4e+19, "600 K": 1e+20, "900 K": 2e+20}, "seebeck_coefficient_at_that_power_factor_microvolt_per_K": {"300 K": -130, "600 K": -132, "900 K": -134}, "gap_of_these_bands_eV": 8.48}, "ground_state": {"method": "r²SCAN", "program": "dft", "energy_above_hull_meV_per_atom": 16, "magnetic_order": "none"}, "notes_on_the_results": {"notes": ["The bands have a gap of 8.48 eV, against a gap of 8.48 eV without spin–orbit coupling.", "Within 0.3 eV of their bottom, the conduction bands have minima at Γ (one valley).", "A null Seebeck coefficient at one doping is where the Fermi level would lie over 0.5 eV beyond the gap, which wasn't calculated."]}, "run_times": {"this_property": ["r²SCAN+SOC single point with band energies, 3 runs (14 atoms, 64 k-points): from 8 s (bands at 5 k-points) to 18 s (bands at 70 k-points) on 16 vCPUs (AMD EPYC), summing to 41 s.", "BoltzTraP2, band interpolation and Boltzmann transport (14 atoms, 7 bands, 117 irreducible k-points): 6 s on 4 vCPUs (Intel Xeon).", "BoltzTraP2, band interpolation and search for valleys (14 atoms, 7 bands, 117 irreducible k-points): 4 s on 4 vCPUs (Intel Xeon).", "Together these used 12 vCPU-minutes."]}}